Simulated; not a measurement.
{"material": "A free film of polar orthorhombic (Pca2₁) ZrO2 with (010) faces, 2 layers of cations thick, at its crystal's own lattice, bare", "series": ["A free film of polar orthorhombic (Pca2₁) ZrO2 with (010) faces, at its crystal's own lattice, bare. What changes is the thickness.", "A free film of a compound in the phase polar orthorhombic (Pca2₁) with (010) faces, 2 layers of cations thick, at its crystal's own lattice, bare. What changes is the compound.", "A free film of ZrO2 with faces that come from the fluorite cube's {100}, 2 layers of cations thick, at its crystal's own lattice, bare. What changes is the phase and its face.", "A free film of polar orthorhombic (Pca2₁) ZrO2 with (010) faces, 2 layers of cations thick, bare. What changes is the strain.", "A free film of polar orthorhombic (Pca2₁) ZrO2 with (010) faces, 2 layers of cations thick, at its crystal's own lattice, with both faces ended alike. What changes is the ending."], "method": "Plane-wave PAW DFT in VASP 6.6.1, with static nuclei and a 600 eV cutoff, on a neutral periodic film of Zr4O8 with 14 Å of vacuum and a dipole correction. It was cut from the crystal's r²SCAN+rVV10 structure (indexed on a cell of 5.273, 5.062 and 5.085 Å at 90.0°, 90.0° and 90.0°), with a face of 5.085 × 5.273 Å at 90.0°. Energies are on a 2×2 k-mesh that is shifted off Γ. Levels are on a 2×2 one with Γ, which can miss a band's edge, and so are HSE06's energies, as differences from r²SCAN+rVV10's. One-shot HSE06 is HSE06's energy and levels on r²SCAN+rVV10's orbitals, without self-consistency. There is no vibrational energy, substrate or electrode. The learned potential PET-MAD, with an electrostatic term of ours, relaxed 154 arrangements of a face on 1 cut between the layers of cations, with the inside held, and then 16 whole films. It also relaxed 19 starts made from the forms that like films take at another thickness or strain, in a smaller cell or in a like compound. This film comes from such a start. With steps from PET-MAD, r²SCAN+rVV10 relaxed 6 structures, and this is the lowest that keeps the phase. The others ended +0.00, -0.09, +0.21, -0.34 and -1.33 eV from it. One that only DFT keeps may have little or no barrier against leaving its phase. No larger cell was searched, and no other phase unless this film or a like one fell into it. Every atom was free, with no symmetry. The other functionals' values are single points on that structure and on its crystal's. By our own marks, a film keeps its phase if at most a twentieth of its middle layers' bonds break, as few are new, and as vectors they lie within 0.35 Å of the crystal's on average. A bond that moves by over 1.2 Å counts as broken. Though it passes these marks, we count 1 of its relaxed structures as having left the phase, since the symmetry, within 0.2 Å and apart from any hydrogen, forbids a polarisation along the crystal's.", "known_errors": ["r²SCAN+rVV10's bare surface energies, as means over Wulff shapes, against 17 measured on oxides, nearly all by calorimetry on powders: 28% off on average (our mark is 25%), and 7 are too large in size; the changes between them are 79% off (mark 50%), and 37 of 49 go the right way. This missed our marks. The measurements disagree too: monoclinic ZrO2 has 3.45 J/m² by its heat of solution (Radha et al., 2009), and 1.93 by that of adsorbing water (Drazin and Castro, 2015).", "r²SCAN+rVV10's shifts of the outer atoms, against 18 from diffraction on TiO2, Al2O3, MgO and ZnO: 64% off on average (our mark is 40%), and 12 are too large in size; 16 of 18 have the right sign. This missed our marks.", "The crystals' ionisation energies in HSE06, one-shot or self-consistent, against 9 from photoemission on oxides and GaN: 7% off on average (our mark is 10%), and 3 are too large in size; the changes between them are 71% off (mark 50%), and 24 of 27 go the right way. This missed our marks.", "A search with twice the effort, from another seed, found a lower form, by over 0.02 J/m², in 0 of 40 bare films that keep their phase. The largest gain was 0.00 J/m², or 0% of their mean surface energy.", "The records give the forms so found, but a film with no such start may have missed as much.", "In PBEsol, Quantum ESPRESSO's energies for each area differ from VASP's by 1.1% on average, in 82 of our bare films.", "On average over the 319 of our bare ZrO2 films that had both, one-shot HSE06 differs from self-consistent HSE06 by 0.2% in the energy for each area, +0.05 eV (+0.6%) in the ionisation energy and +0.12 eV (+2.4%) in the gap."], "doubts": ["Some of these results are doubtful; see the notes after them."], "thickness_at_the_crystal's_density_nm": 0.51, "r²SCAN+rVV10_phase": "Of the 16 bonds that its middle has as cut, it has broken 0, and it has made 0 new. As vectors they lie 0.33 Å from the crystal's. The coordination there is 5.3. So it keeps its phase. It is only metastable, as another film that was found lies 1.33 eV a cell (333 meV per cation) lower in r²SCAN+rVV10, at the same lattice. Of the 16 bonds that that one's middle has as cut, it has broken 6, and it has made 0 new. As vectors they lie 0.80 Å from the crystal's. The coordination there is 4.7. So it has left its phase, as it was cut.", "energies": {"about": "The film's energy over that of its crystal, for the area of its two faces, so it's their mean.", "surface_energy_J_per_m2": {"r²SCAN+rVV10": 1.954, "r²SCAN": 1.735, "PBEsol": 1.579, "LDA": 1.799, "one-shot HSE06": 1.605, "HSE06": 1.602, "spread_as_percent_of_the_main_value": 19}, "the_compound's_usual_phase": "monoclinic (P2₁/c)", "the_film's_energy_over_that_phase's_crystal_meV_per_cation": {"r²SCAN+rVV10": 1669.7, "r²SCAN": 1502.0, "PBEsol": 1373.8, "LDA": 1545.2, "one-shot HSE06": 1404.9, "HSE06": 1402.9}, "its_own_crystal's_part_of_that_meV_per_cation": {"r²SCAN+rVV10": 34.8, "r²SCAN": 50.0, "PBEsol": 52.3, "LDA": 40.1, "one-shot HSE06": 62.4, "HSE06": 62.7}}, "r²SCAN+rVV10_stress": {"about": "The film's stress beyond its crystal's, as the mean of its two faces. It's positive where a face would shrink, and x is along the cell's first axis.", "surface_stress_N_per_m": {"xx": -3.72, "yy": 0.29, "xy": 0.0}}, "levels_eV": {"the_top's_vacuum_over_the_bottom's": {"r²SCAN+rVV10": 0.01, "r²SCAN": 0.01, "PBEsol": 0.01, "LDA": 0.01, "HSE06": 0.01}, "about_the_edges": "Against the vacuum beside each face. The film's own edges are its last filled and first empty levels, wherever in the film they lie. The crystal's edges are those of the bulk, placed by the mean potential at the middle layers' cations, so they leave out surface states and confinement.", "the_film's_own_edges": {"r²SCAN+rVV10": {"top": {"ionisation_energy": 7.52, "electron_affinity": 3.67}, "bottom": {"ionisation_energy": 7.51, "electron_affinity": 3.66}, "gap": 3.85}, "one-shot HSE06": {"top": {"ionisation_energy": 8.26, "electron_affinity": 3.3}, "bottom": {"ionisation_energy": 8.26, "electron_affinity": 3.29}, "gap": 4.96}, "HSE06": {"top": {"ionisation_energy": 8.25, "electron_affinity": 3.38}, "bottom": {"ionisation_energy": 8.25, "electron_affinity": 3.38}, "gap": 4.87}}, "the_crystal's_edges": {"r²SCAN+rVV10": {"top": {"ionisation_energy": 7.27, "electron_affinity": 2.89}, "bottom": {"ionisation_energy": 7.27, "electron_affinity": 2.88}, "gap": 4.38}, "one-shot HSE06": {"top": {"ionisation_energy": 8.04, "electron_affinity": 2.42}, "bottom": {"ionisation_energy": 8.03, "electron_affinity": 2.42}, "gap": 5.61}, "HSE06": {"top": {"ionisation_energy": 8.05, "electron_affinity": 2.54}, "bottom": {"ionisation_energy": 8.05, "electron_affinity": 2.54}, "gap": 5.51}}}, "r²SCAN+rVV10_structure": {"about": "Coordinations are Hoppe's effective ones, with their weighted bond lengths. An anion's charge is Bader's, with its hydrogens'. A face's anions are those down to 1.2 Å under its outer layer of cations.", "space_group_within_0.05_A": "Pca2_1", "its_cut_leaves_two_like_faces": true, "the_crystal": {"coordination": 6.8, "bond_A": 2.148, "bader_charge_e": 2.68, "anions": ["4 O on 3 cations at 2.12 Å, -1.33 e", "4 O on 4 cations at 2.19 Å, -1.35 e"]}, "layers_of_cations_from_the_top": {"coordination": [5.3, 5.3], "bond_A": [2.077, 2.077], "bader_charge_e": [2.57, 2.57]}, "spacings_between_them_A": [2.165], "their_changes_from_the_crystal's_percent": [-8.2], "each_face's_anions_and_any_foreign_ones_inside": {"top": ["2 O on 2 cations at 1.97 Å, -1.21 e", "2 O on 4 cations at 2.20 Å, -1.36 e"], "bottom": ["2 O on 2 cations at 1.97 Å, -1.21 e", "2 O on 4 cations at 2.20 Å, -1.36 e"]}, "cell_A": [[5.085, 0.0, 0.0], [0.0, 5.273, 0.0], [0.0, 0.0, 18.2]], "fractional_positions": {"O": "0.9291 0.6648 0.6158; 0.4289 0.8328 0.6158; 0.5081 0.2641 0.5231; 0.0081 0.2334 0.5231; 0.0079 0.7333 0.4769; 0.5080 0.7641 0.4768; 0.4285 0.3331 0.3842; 0.9287 0.1643 0.3842", "Zr": "0.7436 0.9276 0.5595; 0.2436 0.5697 0.5594; 0.2436 0.0697 0.4405; 0.7436 0.4275 0.4405"}}, "notes_on_the_results": {"doubts": ["Any faces with which it leaves its phase are passed over, so its faces needn't be those that it has at other thicknesses.", "It's so thin that its middle lacks one of the crystal's sorts of anion, so our marks don't show whether it keeps the crystal's polarisation, and no shift is given.", "No barrier towards the lower film was calculated, so this one may only rest on a shoulder on the way there."]}, "run_times": ["a crystal's r²SCAN+rVV10 relaxation in VASP, with steps from PET-MAD, 10 runs (12 to 24 atoms): 274 to 1,537 s each on 16 vCPUs (AMD EPYC, Intel Xeon).", "a search of the faces with the learned potential PET-MAD, 2 runs (12 atoms): 71 to 136 s each on 16 vCPUs (AMD EPYC, Intel Xeon).", "a film's r²SCAN+rVV10 relaxation in VASP, with steps from PET-MAD, 6 runs (12 atoms): 130 to 1,340 s each on 8 vCPUs (AMD EPYC, Intel Xeon).", "relaxations with the learned potential PET-MAD, 3 runs (12 atoms): 25 to 38 s each on 8 vCPUs (AMD EPYC).", "a film's single points in VASP, in r²SCAN+rVV10, r²SCAN, PBEsol and the LDA, with Bader's charges by critic2 (12 atoms): 192 s on 8 vCPUs (AMD EPYC).", "a film's one-shot HSE06 single point in VASP, after one in r²SCAN+rVV10 (12 atoms): 77 s on 16 vCPUs (Intel Xeon).", "a film's HSE06 single point in VASP, after one in r²SCAN+rVV10 (12 atoms): 273 s on 16 vCPUs (Intel Xeon).", "a crystal's single points in VASP, in r²SCAN+rVV10, r²SCAN, PBEsol and the LDA, with Bader's charges by critic2 (12 atoms): 230 s on 8 vCPUs (AMD EPYC).", "a crystal's one-shot HSE06 single point in VASP, after one in r²SCAN+rVV10, 3 runs (12 atoms): 86 to 197 s each on 8 vCPUs (AMD EPYC).", "a crystal's HSE06 single point in VASP, after one in r²SCAN+rVV10 (12 atoms): 710 s on 16 vCPUs (Intel Xeon).", "a crystal's single points in VASP, in r²SCAN+rVV10, r²SCAN, PBEsol and the LDA, with Bader's charges by critic2, 2 runs (12 atoms): 179 to 240 s each on 16 vCPUs (AMD EPYC).", "a crystal's HSE06 single point in VASP, after one in r²SCAN+rVV10, 2 runs (12 atoms): 1,148 to 1,197 s each on 32 vCPUs (AMD EPYC).", "a crystal's r²SCAN+rVV10 relaxation in VASP, with steps from PET-MAD, 2 runs (12 atoms): 330 to 446 s each on 8 vCPUs (Intel Xeon)."]}